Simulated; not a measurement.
{"formula": "La2ScPd4Sn3", "space_group": "P-4m2", "property": "relaxed structure and formation energy", "method": {"name": "r²SCAN", "program": "dft", "known_error": "On alloys and other crystals with few anions or none in our tests, it missed measured formation enthalpies by 0.05 eV per atom and volumes by 1.5% on average. Its competing phases and elements may have used any of our builds. Put on one zero, their energies agreed within 0.13 meV per atom in nine of ten, but about one magnetic run in fifty ended in another state."}, "notes": ["A learned potential took the relaxation's first steps, and DFT finished it. No distortion of lower symmetry was looked for, except any that an order of spins or orbitals brings, so the crystal may be unstable against one.", "The values with spin–orbit coupling rest on a further run, with no atom moved. All the others leave it out.", "The hull is built from a list of measured and predicted phases of these elements, in the same method. Most of those were relaxed by a learned potential and then loosely by DFT, which in a few left the potential's cell as it was.", "In our tests the cohesive energies of 22 transition metals missed by 0.4 eV per atom on average, and a compound carries its elements' errors in proportion.", "The states at the Fermi level are averaged over about 0.1 eV.", "A label such as Pd1 counts that element's sites, in the structure's order.", "Our list of phases has no other structure of this formula, so none was compared.", "r²SCAN puts grey tin, the reference for Sn, about 0.1 eV per atom too far below white tin, the metal (against the real difference in Mehl et al., arXiv:2010.07168). So a metal's formation energy can be about 0.1 eV too high for each Sn atom, as our fit to measured intermetallics also finds, with a wide scatter. That changes its energy above the hull only where elemental Sn is a competing phase."], "structure": {"cell": {"a": 4.577, "c": 10.872}, "sites": [["La", "2g", 0, 0.5, 0.2667], ["Sc", "1a", 0, 0, 0], ["Pd", "1c", 0.5, 0.5, 0.5], ["Pd", "1d", 0, 0, 0.5], ["Pd", "2g", 0, 0.5, 0.8665], ["Sn", "1b", 0.5, 0.5, 0], ["Sn", "2g", 0, 0.5, 0.6269]], "relaxed_in": "r²SCAN", "before_relaxation": {"source": "a calculated one from the Alexandria database", "space_group": "P-4m2", "cell": {"a": 4.609, "c": 10.866}, "sites": [["La", "2g", 0, 0.5, 0.2654], ["Sc", "1a", 0, 0, 0], ["Pd", "1c", 0.5, 0.5, 0.5], ["Pd", "1d", 0, 0, 0.5], ["Pd", "2g", 0, 0.5, 0.867], ["Sn", "1b", 0.5, 0.5, 0], ["Sn", "2g", 0, 0.5, 0.6268]]}}, "values": {"formation_energy_eV_per_atom": -0.891, "energy_above_hull_meV_per_atom": 55, "cohesive_energy_eV_per_atom": 4.7, "band_gap_eV": 0.0, "states_at_fermi_level_per_eV_per_atom": 0.72, "unenhanced_sommerfeld_coefficient_mJ_per_K2_per_mol_of_atoms": 1.7, "density_g_per_cm3": 8.05, "volume_Å3_per_atom": 22.77, "magnetic_order": "none", "formation_energy_with_spin_orbit_eV_per_atom": -0.889, "band_gap_with_spin_orbit_eV": 0.0, "states_at_fermi_level_with_spin_orbit_per_eV_per_atom": 0.72, "dimensions_of_bonding": 3, "is_polar": false, "nearest_neighbours_Å": {"Pd–Sn": 2.6, "Sc–Pd": 2.71, "La–Pd": 3.42}, "neighbours": {"La": "8 Pd (4 at 3.42 and 4 at 3.55 Å), 6 Sn (4 at 3.44 and 2 at 3.69 Å) and 2 Sc at 3.69 Å [1 more Sn at 3.92 Å]", "Sc": "4 Pd at 2.71 Å, 4 Sn at 3.24 Å and 4 La at 3.69 Å [distorted cuboctahedron]", "Pd1 and Pd2": "4 Sn at 2.67 Å, 4 Pd at 3.24 Å and 4 La at 3.42 Å", "Pd3": "3 Sn (1 at 2.60 and 2 at 2.71 Å), 2 Sc at 2.71 Å and 4 La at 3.55 Å", "Sn1": "4 Pd at 2.71 Å, 4 Sc at 3.24 Å and 4 La at 3.69 Å [distorted cuboctahedron]", "Sn2": "5 Pd (1 at 2.60 and 4 at 2.67 Å) and 4 La at 3.44 Å [1 more La at 3.92 Å]"}, "lowest_mixture_of_other_formulas": [{"formula": "LaPdSn", "space_group": "P-62m", "share_of_atoms": 0.6, "formation_energy_eV_per_atom": -0.985, "structure_is_from": "the Materials Project"}, {"formula": "ScPd2Sn", "space_group": "Fm-3m", "share_of_atoms": 0.4, "formation_energy_eV_per_atom": -0.888, "structure_is_from": "the Materials Project"}], "energy_above_that_mixture_meV_per_atom": 55}, "notes_on_the_results": {"notes": ["The formation energy is relative to double hcp La, hcp Sc (ferromagnetic in r²SCAN, unlike the real metal; the moments lower that metal by about 40 meV per Sc atom), fcc Pd (ferromagnetic in r²SCAN, unlike the real metal; the moments lower that metal by about 10 meV per Pd atom) and grey Sn.", "No lower state came from starting with parallel or opposed spins."]}, "run_times": {"relaxation_and_ground_state": ["The learned potential PET-MAD, first guess at the structure, which DFT may not use (10 atoms): 17 s on 4 vCPUs (Intel Xeon).", "r²SCAN single point, 6 runs (10 atoms): from 11 s (144 k-points, light settings) to 38 s (144 k-points, spin-polarised, light settings) on 4 vCPUs, summing to 2.3 min.", "r²SCAN single point, 3 runs (20 atoms, 72 k-points, spin-polarised, light settings): 14 to 26 s each on 16 vCPUs (AMD EPYC), summing to 59 s.", "r²SCAN relaxation (10 atoms, 192 k-points, 6 steps): 20 s on 16 vCPUs (Intel Xeon).", "r²SCAN single point with band energies (10 atoms, 196 k-points, bands at 121 k-points): 16 s on 16 vCPUs (AMD EPYC).", "r²SCAN single point with density of states (10 atoms, 147 k-points, 1,176-point k-mesh for the density of states): 10 s on 16 vCPUs (AMD EPYC).", "r²SCAN+SOC single point with density of states (10 atoms, 147 k-points, 1,176-point k-mesh for the density of states): 47 s on 16 vCPUs (AMD EPYC).", "Together these used 51 vCPU-minutes."]}}